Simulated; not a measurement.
{"subject": "A step of wet etching: the Ti–O bond of Ti(OH)₂F–OTi(OH)₃, attacked in water by F⁻, with 3 further water molecules", "context": "The cluster is a free molecule that stands for one site of TiO₂, with no lattice to hold it. A metal starts with at most four neighbours here, fewer than it has in many solids, and so may react far more easily than its film. Its levels include its uptake of water, which is taken to be fast, so they aren't like for like with a nonmetal's. It can take up only the case's own few waters, which it shares with any second metal, so it may still have too few. The etchant is met in ammonium fluoride and buffered HF. Clusters and etchants are crossed systematically, so this needn't be a workable etch, and one step's rate isn't a film's etch rate.", "cluster_smiles": "[OH][Ti]([OH])([OH])[O:2][Ti:1]([OH])([OH])[F]", "etchant_smiles": "[F-:3]", "numbered_atoms": "1 is the centre, 2 leaves it, and 3 or an atom like it attacks. Protons on N, O, S and halogens are free to move, so the names are of the starting forms.", "total_charge": -1, "method": {"search": "A learned potential (OrbMol-v2), with a correction for the solvent that we fitted to DFT, searched at random for the complexes, intermediates and saddles, with protons passing directly or by way of the other molecules. It kept only paths on which the named etchant breaks the named bond, though a water may bind the centre too, and which leave the cluster's other bonds whole. So an attack by another of the molecules, on another bond or on a capping group may be faster. It also left out structures with a further bridge to a metal, which can be much lower. Most of that search ran on a quicker network that we taught to copy the potential, which then refined the lowest. A second search tried more of the waters on each metal, and other ways of sharing them and their protons, at the minima and saddles of the likelier paths, and a third did so again at those that then seemed to decide the barrier. DFT converged those that seemed clearly lower, and ωB97M-V chose among them. B3LYP-D4 binds each of a metal's ligands about 10 kJ/mol more weakly than ωB97M-V. That, and its liking for H₃O⁺, were then allowed for in choosing those forms, the paths and the side wells. All structures are closed shells, so no path by way of radicals, or of the solid's own electrons and holes, was searched.", "structures_and_vibrations": "B3LYP-D4 in PySCF, in a C-PCM continuum of water with SMD's radii (but at least 2 Å for metals), then converged the lowest candidates, followed each saddle downhill to both its ends by relaxations in short steps, and gave the vibrations, by differences of its forces. Its basis is def2-SVP on H to F, and def2-TZVP on heavier atoms without the main groups' f functions, with diffuse functions on N, chalcogens and halogens. Every structure, vibration and energy here is from DFT or beyond. ", "energies": "Final energies are single points by PySCF, in the def2-TZVPD basis with density fitting, in SMD's continuum of water at 25 °C, with SMD18's radii for Br and I and at least 2 Å for each metal. Elements past Kr have def2's scalar-relativistic core potentials, and there is no other relativity, no spin–orbit coupling and no counterpoise correction. The second continuum is C-PCM, with 1.2 times the van der Waals radii (1.32 Å for H, and at least 2.4 Å for metals) and no surface tensions. The values in a vacuum are on the same structures. There most ions with two or more negative charges don't bind their last electrons, which only the basis holds in. CCSD(T) is a composite estimate of its basis limit in a vacuum, with ωB97M-V's solvation energy added: Hartree–Fock in quadruple zeta, MP2's correlation extrapolated from triple and quadruple zeta (both by PySCF), and Psi4's DLPNO-CCSD(T) less its local MP2 in triple zeta, with its normal cut-offs, but for a tight one on pairs and looser ones on triples. The bases are jun-cc-pV(n+d)Z for H, B to F and Al to Cl, cc-pwCVnZ for the d block, and aug-cc-pwCVnZ less its highest diffuse shell for the heavier p block, with core potentials from Cu on. The d block's outer cores and the heavier p block's d shells are correlated, and other cores are frozen. On 14 small reactions of ours, the local approximation was 0.014 eV (0.6% of their mean size) from canonical CCSD(T) on average, and at most 0.04 eV (3%), and bound every complex a little too weakly.", "charges_and_bond_orders": "Charges, Wiberg's bond orders (both in intrinsic atomic orbitals) and frontier levels are ωB97M-V's in SMD. Atoms are numbered by their lines in that point's own structure, and angles are in degrees.", "free_energies": "A free energy adds to each method's energy the zero-point and thermal terms of a rigid rotor and harmonic oscillator, with Grimme's free-rotor entropy for soft modes, at 1 mol/L. Each state is the lowest arrangement that was found for it, with no symmetry number or entropy of conformers, so values are for one bond. Changes of conformer and of hydrogen bonds, the moves of protons away from an intermediate's centre or within the reactants' and products' complexes, and a metal's uptake of water are all taken to be fast.", "barriers_and_rates": "The barrier is the largest rise in free energy along the path, from the separate reactants, their complex, or any intermediate that is reached before that rise's top. B3LYP-D4, with estimated thermal terms, judges which minima off the path are so reached. But where such a minimum seemed deep enough to raise the barrier, and its way in lay within about 30 kJ/mol of that top, ωB97M-V at 25 °C settles it for all methods. Every method's barrier is along the path that is lowest by ωB97M-V, which needn't be its own lowest. Rates are Eyring's, with no tunnelling or recrossing. The continuum is that of pure water at 25 °C at every temperature, which is a rough stand-in for a hot or concentrated bath, and its own entropy is counted in the energy. Bringing molecules together costs a gas's entropy here, so a barrier from the separate reactants probably grows too fast with temperature, by roughly 15 kJ/mol in 100 K, and these rates give no reliable activation energy."}, "known_errors": "These calculations missed their check against measurements, in every method. On 31 measured rates of molecules in water, ωB97M-V's barriers are 13 kJ/mol (17%) off on average, which is over a hundredfold in rate. It orders 49 of 53 clearly different pairs of molecules' rates rightly, but its differences are about as far off as the measured ones are large. Against 19 etch rates of Si, Ge and their compounds, each taken as one site's barrier, it's 27 kJ/mol (30%) off, and orders only 16 of 21 clear pairs rightly, so it doesn't predict selectivities. Its 22 activation energies are 30 kJ/mol (51%) too low on average. No molecule tested an oxidation, fluoride's attack on Si, or any bond of Si or Ge but Si–O, and nothing tested HfO₂, ZrO₂, a low-k film or any III–V compound but AlN. For metals, ωB97M-V's barriers are 15 kJ/mol (29%) too low on average for eight exchanges on dissolved Al and Ga. Against nine etch rates of metals' oxides they are 44 (54%) too low, and order only 8 of 14 clear pairs rightly. In our own tests, three new searches in place of the one, with an earlier and less thorough way of following them up, moved 102 barriers by 4 kJ/mol (6%) on average, 13 of them by over 10, and by at most 26. Converging and vibrating the structures again in a triple-zeta basis on every atom moved 21 smaller cases' barriers by 1.2 kJ/mol (1.4%) on average, and by at most 4. The forces leave out the grid's response. Adding it, on a finer grid, moved 34 structures' free energies by 0.3 kJ/mol on average (0.4% of a typical barrier), and by at most 3.", "separate_reactants": {"about": "The zero of every level is the cluster alone at 1 mol/L, and the etchant together with its waters at 1 mol/L, each in the continuum. Its metal has taken up no more water there, so the other levels include any that it then binds.", "cluster": {"centre": "Ti6", "centre's_charge": 1.58, "centre's_neighbours": [{"atoms": "Ti6–O5", "group": "O(Ti), which leaves", "length_ang": 1.784, "bond_order": 1.05, "charge": -0.74, "hydrogen_bonds_accepted": 0}, {"atoms": "Ti6–O7", "group": "OH", "length_ang": 1.8, "bond_order": 1.02, "charge": -0.77, "hydrogen_bonds_accepted": 0, "angle_from_the_leaving_atom": 112}, {"atoms": "Ti6–O8", "group": "OH", "length_ang": 1.827, "bond_order": 0.93, "charge": -0.79, "hydrogen_bonds_accepted": 1, "angle_from_the_leaving_atom": 105}, {"atoms": "Ti6–F9", "group": "F", "length_ang": 1.811, "bond_order": 0.76, "charge": -0.53, "hydrogen_bonds_accepted": 0, "angle_from_the_leaving_atom": 110}], "highest_filled_eV": -11.323, "lowest_empty_eV": 0.378}, "etchant_with_its_waters": {"molecules": "F⁻ + 3 H₂O", "highest_filled_eV": -11.043, "imaginary_modes_counted_as_real_per_cm": ["44i"]}}, "mechanism": "binding first: the metal takes a new group, beside its waters or in place of one, and the bond breaks afterwards", "lowest_path_found": [{"point": "the reactants' complex", "molecules": "Ti₂H₉O₈F + F⁻ + H₂O", "free_energy_at_25_C_kJ_per_mol": {"ωB97M-V": -3.3, "PBE0-D3(BJ)": 1.1, "r²SCAN-D4": -16.4, "LC-ωPBE-D3(BJ)": 6.5, "ωB97M-V in C-PCM": -23.3}, "energy_without_thermal_terms_by_ωB97M-V_kJ_per_mol": -99.9, "centre": "Ti6", "centre's_charge": 1.53, "centre's_neighbours": [{"atoms": "Ti6–O5", "group": "O(Ti), which leaves", "length_ang": 1.801, "bond_order": 1.0, "charge": -0.76, "hydrogen_bonds_accepted": 0}, {"atoms": "Ti6–O7", "group": "OH₂", "length_ang": 2.227, "bond_order": 0.27, "charge": -0.76, "hydrogen_bonds_accepted": 0, "angle_from_the_leaving_atom": 82}, {"atoms": "Ti6–O8", "group": "OH", "length_ang": 1.801, "bond_order": 1.04, "charge": -0.8, "hydrogen_bonds_accepted": 0, "angle_from_the_leaving_atom": 115}, {"atoms": "Ti6–F9", "group": "F", "length_ang": 1.845, "bond_order": 0.69, "charge": -0.56, "hydrogen_bonds_accepted": 0, "angle_from_the_leaving_atom": 127}, {"atoms": "Ti6–O11", "group": "OH", "length_ang": 1.897, "bond_order": 0.77, "charge": -0.82, "hydrogen_bonds_accepted": 1, "angle_from_the_leaving_atom": 92}]}, {"point": "saddle 1", "what": "Between the two ends of its descents, Ti6–F10 forms.", "unstable_mode_per_cm": "125i", "that_mode_mostly_changes": ["Ti6–F10"], "free_energy_at_25_C_kJ_per_mol": {"ωB97M-V": 9.5, "PBE0-D3(BJ)": 19.3, "r²SCAN-D4": -1.1, "LC-ωPBE-D3(BJ)": 20.6, "ωB97M-V in C-PCM": -9.3}, "energy_without_thermal_terms_by_ωB97M-V_kJ_per_mol": -78.5, "centre": "Ti6", "centre's_charge": 1.53, "centre's_neighbours": [{"atoms": "Ti6–O5", "group": "O(Ti), which leaves", "length_ang": 1.759, "bond_order": 1.15, "charge": -0.77, "hydrogen_bonds_accepted": 0}, {"atoms": "Ti6–O7", "group": "OH", "length_ang": 1.841, "bond_order": 0.87, "charge": -0.82, "hydrogen_bonds_accepted": 1, "angle_from_the_leaving_atom": 108}, {"atoms": "Ti6–O8", "group": "OH", "length_ang": 1.835, "bond_order": 0.93, "charge": -0.84, "hydrogen_bonds_accepted": 0, "angle_from_the_leaving_atom": 114}, {"atoms": "Ti6–F9", "group": "F", "length_ang": 1.82, "bond_order": 0.76, "charge": -0.53, "hydrogen_bonds_accepted": 0, "angle_from_the_leaving_atom": 106}, {"atoms": "Ti6–F10", "group": "F", "length_ang": 2.762, "bond_order": 0.07, "charge": -0.69, "hydrogen_bonds_accepted": 3, "angle_from_the_leaving_atom": 80}]}, {"point": "intermediate 1", "what": "an intermediate with the bond whole, and a new group other than water on the metal", "molecules": "Ti₂H₅O₆F₂⁻ + 3 H₂O", "free_energy_at_25_C_kJ_per_mol": {"ωB97M-V": -34.3, "PBE0-D3(BJ)": -30.4, "r²SCAN-D4": -40.0, "LC-ωPBE-D3(BJ)": -27.8, "ωB97M-V in C-PCM": -51.2}, "energy_without_thermal_terms_by_ωB97M-V_kJ_per_mol": -129.2, "centre": "Ti6", "centre's_charge": 1.48, "centre's_neighbours": [{"atoms": "Ti6–O5", "group": "O(Ti), which leaves", "length_ang": 1.907, "bond_order": 0.65, "charge": -0.77, "hydrogen_bonds_accepted": 0}, {"atoms": "Ti6–O7", "group": "O", "length_ang": 1.673, "bond_order": 1.7, "charge": -0.77, "hydrogen_bonds_accepted": 1, "angle_from_the_leaving_atom": 109}, {"atoms": "Ti6–O8", "group": "OH₂", "length_ang": 2.159, "bond_order": 0.3, "charge": -0.73, "hydrogen_bonds_accepted": 0, "angle_from_the_leaving_atom": 81}, {"atoms": "Ti6–F9", "group": "F", "length_ang": 1.903, "bond_order": 0.57, "charge": -0.59, "hydrogen_bonds_accepted": 1, "angle_from_the_leaving_atom": 90}, {"atoms": "Ti6–F10", "group": "F", "length_ang": 1.876, "bond_order": 0.62, "charge": -0.61, "hydrogen_bonds_accepted": 0, "angle_from_the_leaving_atom": 139}]}, {"point": "saddle 2", "what": "Between the two ends of its descents, H17 moves from O12 to O5.", "unstable_mode_per_cm": "694i", "that_mode_mostly_changes": ["O5–H17", "O12–H17"], "free_energy_at_25_C_kJ_per_mol": {"ωB97M-V": 7.2, "PBE0-D3(BJ)": 1.8, "r²SCAN-D4": -8.6, "LC-ωPBE-D3(BJ)": 5.8, "ωB97M-V in C-PCM": -3.4}, "energy_without_thermal_terms_by_ωB97M-V_kJ_per_mol": -77.6, "centre": "Ti6", "centre's_charge": 1.49, "centre's_neighbours": [{"atoms": "Ti6–O5", "group": "O(Ti), which leaves", "length_ang": 1.954, "bond_order": 0.58, "charge": -0.85, "hydrogen_bonds_accepted": 1}, {"atoms": "Ti6–O7", "group": "O", "length_ang": 1.673, "bond_order": 1.7, "charge": -0.76, "hydrogen_bonds_accepted": 1, "angle_from_the_leaving_atom": 107}, {"atoms": "Ti6–O8", "group": "OH₂", "length_ang": 2.164, "bond_order": 0.3, "charge": -0.74, "hydrogen_bonds_accepted": 0, "angle_from_the_leaving_atom": 83}, {"atoms": "Ti6–F9", "group": "F", "length_ang": 1.871, "bond_order": 0.64, "charge": -0.6, "hydrogen_bonds_accepted": 0, "angle_from_the_leaving_atom": 91}, {"atoms": "Ti6–F10", "group": "F", "length_ang": 1.883, "bond_order": 0.61, "charge": -0.61, "hydrogen_bonds_accepted": 0, "angle_from_the_leaving_atom": 143}], "other_changing_bonds": [{"atoms": "O5–H17", "length_ang": 1.264, "bond_order": 0.36}, {"atoms": "O12–H17", "length_ang": 1.165, "bond_order": 0.46}]}, {"point": "intermediate 2", "what": "an intermediate with the bond whole, and a new group other than water on the metal", "molecules": "Ti₂H₉O₈F₂⁻ + H₂O", "free_energy_at_25_C_kJ_per_mol": {"ωB97M-V": -22.0, "PBE0-D3(BJ)": -2.8, "r²SCAN-D4": -20.4, "LC-ωPBE-D3(BJ)": -15.0, "ωB97M-V in C-PCM": -35.6}, "energy_without_thermal_terms_by_ωB97M-V_kJ_per_mol": -123.2, "centre": "Ti6", "centre's_charge": 1.47, "centre's_neighbours": [{"atoms": "Ti6–O5", "group": "OH(Ti), which leaves", "length_ang": 2.05, "bond_order": 0.45, "charge": -0.83, "hydrogen_bonds_accepted": 0}, {"atoms": "Ti6–O7", "group": "OH₂", "length_ang": 2.476, "bond_order": 0.15, "charge": -0.78, "hydrogen_bonds_accepted": 0, "angle_from_the_leaving_atom": 79}, {"atoms": "Ti6–O8", "group": "OH₂", "length_ang": 2.189, "bond_order": 0.29, "charge": -0.73, "hydrogen_bonds_accepted": 0, "angle_from_the_leaving_atom": 85}, {"atoms": "Ti6–F9", "group": "F", "length_ang": 1.864, "bond_order": 0.65, "charge": -0.59, "hydrogen_bonds_accepted": 0, "angle_from_the_leaving_atom": 91}, {"atoms": "Ti6–F10", "group": "F", "length_ang": 1.876, "bond_order": 0.63, "charge": -0.6, "hydrogen_bonds_accepted": 0, "angle_from_the_leaving_atom": 160}, {"atoms": "Ti6–O13", "group": "O", "length_ang": 1.676, "bond_order": 1.71, "charge": -0.74, "hydrogen_bonds_accepted": 1, "angle_from_the_leaving_atom": 94}]}, {"point": "saddle 3", "what": "Between the two ends of its descents, Ti6–O5 breaks.", "unstable_mode_per_cm": "88i", "that_mode_mostly_changes": ["O5–Ti6"], "free_energy_at_25_C_kJ_per_mol": {"ωB97M-V": 11.9, "PBE0-D3(BJ)": 11.5, "r²SCAN-D4": 2.1, "LC-ωPBE-D3(BJ)": 16.5, "ωB97M-V in C-PCM": -5.4}, "energy_without_thermal_terms_by_ωB97M-V_kJ_per_mol": -75.6, "centre": "Ti6", "centre's_charge": 1.51, "centre's_neighbours": [{"atoms": "Ti6–O5", "group": "OH(Ti), which leaves", "length_ang": 2.898, "bond_order": 0.07, "charge": -0.8, "hydrogen_bonds_accepted": 0}, {"atoms": "Ti6–O7", "group": "O", "length_ang": 1.689, "bond_order": 1.55, "charge": -0.78, "hydrogen_bonds_accepted": 2, "angle_from_the_leaving_atom": 83}, {"atoms": "Ti6–O8", "group": "OH", "length_ang": 1.843, "bond_order": 0.89, "charge": -0.85, "hydrogen_bonds_accepted": 0, "angle_from_the_leaving_atom": 75}, {"atoms": "Ti6–F9", "group": "F", "length_ang": 1.865, "bond_order": 0.62, "charge": -0.58, "hydrogen_bonds_accepted": 1, "angle_from_the_leaving_atom": 73}, {"atoms": "Ti6–F10", "group": "F", "length_ang": 1.84, "bond_order": 0.7, "charge": -0.56, "hydrogen_bonds_accepted": 0, "angle_from_the_leaving_atom": 170}]}, {"point": "the products' complex", "molecules": "TiH₅O₄F₂⁻ + TiH₆O₅", "free_energy_at_25_C_kJ_per_mol": {"ωB97M-V": -10.0, "PBE0-D3(BJ)": 6.9, "r²SCAN-D4": -12.9, "LC-ωPBE-D3(BJ)": 0.8, "ωB97M-V in C-PCM": -27.0}, "energy_without_thermal_terms_by_ωB97M-V_kJ_per_mol": -93.1, "centre": "Ti6", "centre's_charge": 1.45, "centre's_neighbours": [{"atoms": "Ti6–O5", "group": "OH(Ti), which leaves", "length_ang": 3.911, "bond_order": 0, "charge": -0.81, "hydrogen_bonds_accepted": 0}, {"atoms": "Ti6–O7", "group": "OH₂", "length_ang": 2.186, "bond_order": 0.28, "charge": -0.74, "hydrogen_bonds_accepted": 0}, {"atoms": "Ti6–O8", "group": "OH", "length_ang": 1.945, "bond_order": 0.64, "charge": -0.85, "hydrogen_bonds_accepted": 1}, {"atoms": "Ti6–F9", "group": "F", "length_ang": 1.899, "bond_order": 0.58, "charge": -0.63, "hydrogen_bonds_accepted": 0}, {"atoms": "Ti6–F10", "group": "F", "length_ang": 1.88, "bond_order": 0.63, "charge": -0.61, "hydrogen_bonds_accepted": 0}, {"atoms": "Ti6–O11", "group": "O", "length_ang": 1.682, "bond_order": 1.68, "charge": -0.75, "hydrogen_bonds_accepted": 1}, {"atoms": "Ti6–O13", "group": "OH₂", "length_ang": 2.532, "bond_order": 0.12, "charge": -0.76, "hydrogen_bonds_accepted": 0}], "imaginary_modes_counted_as_real_per_cm": ["54i"]}], "barrier": {"at_25_C_kJ_per_mol": {"ωB97M-V": 46.2, "PBE0-D3(BJ)": 41.9, "r²SCAN-D4": 42.1, "LC-ωPBE-D3(BJ)": 44.3, "ωB97M-V in C-PCM": 47.8}, "range_over_the_methods_kJ_per_mol": 5.9, "that_range_as_percent_of_ωB97M-V's_barrier": 13, "by_ωB97M-V_it_runs": "from intermediate 1 to saddle 3", "its_parts_by_ωB97M-V_kJ_per_mol": {"energy_in_a_vacuum": 27.4, "the_continuum": 26.2, "zero_point_energy": -7.4, "thermal_enthalpy": -0.9, "minus_T_times_entropy": 1.0}, "the_same_rise_by_the_structures'_B3LYP-D4_kJ_per_mol": 48.5}, "rates": [{"celsius": 25, "barrier_by_ωB97M-V_kJ_per_mol": 46.2, "log10_of_the_rate_per_second_with_1_mol_per_L_of_etchant": {"ωB97M-V": 4.7, "PBE0-D3(BJ)": 5.4, "r²SCAN-D4": 5.4, "LC-ωPBE-D3(BJ)": 5.0, "ωB97M-V in C-PCM": 4.4}}, {"celsius": 80, "barrier_by_ωB97M-V_kJ_per_mol": 46.6, "log10_of_the_rate_per_second_with_1_mol_per_L_of_etchant": {"ωB97M-V": 6.0, "PBE0-D3(BJ)": 6.6, "r²SCAN-D4": 6.6, "LC-ωPBE-D3(BJ)": 6.3, "ωB97M-V in C-PCM": 5.7}}], "another_path": {"mechanism": "binding first: the metal takes a new group, beside its waters or in place of one, and the bond breaks afterwards", "points": ["the reactants' complex", "saddle 1", "intermediate 1", {"point": "saddle 4", "what": "Between the two ends of its descents, Ti6–O5 breaks.", "unstable_mode_per_cm": "84i", "that_mode_mostly_changes": ["O5–Ti6"], "free_energy_at_25_C_kJ_per_mol": {"ωB97M-V": 13.4, "PBE0-D3(BJ)": 37.0, "r²SCAN-D4": 11.2, "LC-ωPBE-D3(BJ)": 27.4, "ωB97M-V in C-PCM": 1.6}, "energy_without_thermal_terms_by_ωB97M-V_kJ_per_mol": -76.7, "centre": "Ti6", "centre's_charge": 1.56, "centre's_neighbours": [{"atoms": "Ti6–O5", "group": "O(Ti), which leaves", "length_ang": 2.833, "bond_order": 0.09, "charge": -0.73, "hydrogen_bonds_accepted": 1}, {"atoms": "Ti6–O7", "group": "OH", "length_ang": 1.941, "bond_order": 0.65, "charge": -0.84, "hydrogen_bonds_accepted": 1, "angle_from_the_leaving_atom": 76}, {"atoms": "Ti6–O8", "group": "OH", "length_ang": 1.857, "bond_order": 0.89, "charge": -0.84, "hydrogen_bonds_accepted": 0, "angle_from_the_leaving_atom": 66}, {"atoms": "Ti6–F9", "group": "F", "length_ang": 1.92, "bond_order": 0.54, "charge": -0.58, "hydrogen_bonds_accepted": 1, "angle_from_the_leaving_atom": 88}, {"atoms": "Ti6–F10", "group": "F", "length_ang": 1.867, "bond_order": 0.66, "charge": -0.58, "hydrogen_bonds_accepted": 0, "angle_from_the_leaving_atom": 86}, {"atoms": "Ti6–O13", "group": "OH", "length_ang": 1.833, "bond_order": 0.97, "charge": -0.79, "hydrogen_bonds_accepted": 0, "angle_from_the_leaving_atom": 172}]}, "the products' complex"], "barrier_at_25_C_kJ_per_mol": {"ωB97M-V": 47.7, "PBE0-D3(BJ)": 67.4, "r²SCAN-D4": 51.2, "LC-ωPBE-D3(BJ)": 55.2, "ωB97M-V in C-PCM": 52.8}}, "net_reaction": {"about": "That bond's reaction with the neutral reagent, between separate molecules in the continuum with no explicit water, each at 1 mol/L but for water, which is pure. Against eight measured equilibria, ωB97M-V's net reactions are 28 kJ/mol (109%) too favourable for the four in which HF replaces a borate's OH, and 6 (47%) off on average for the rest. Against the NBS tables (Wagman et al., J. Phys. Chem. Ref. Data 11, Suppl. 2, 1982), ωB97M-V in SMD hydrates a lone HF 14 kJ/mol (43%) too weakly, and a water 4 kJ/mol (16%) too strongly, which by itself makes the side with HF too high.", "smiles": "F + [OH][Ti]([OH])([OH])[O][Ti]([OH])([OH])[F] >> [OH][Ti]([OH])([F])[F] + [OH][Ti]([OH])([OH])[OH]", "free_energy_at_25_C_kJ_per_mol": {"ωB97M-V": -34.2, "PBE0-D3(BJ)": -30.1, "r²SCAN-D4": -33.7, "LC-ωPBE-D3(BJ)": -36.3, "CCSD(T)": -23.3, "ωB97M-V in C-PCM": -32.1}, "energy_without_thermal_terms_by_ωB97M-V_kJ_per_mol": -10.6}, "starts_in_the_search": 10268, "series": ["M(OH)₂F–OM(OH)₃, in which what changes is the element M", "Ti(OH)₂F–OTi(OH)₃ with each etchant"], "structures_ang": {"the separate cluster": ["O -1.925 -0.569 -0.131", "Ti -0.683 -0.409 -1.431", "O -1.068 0.923 -2.610", "O -0.479 -1.943 -2.391", "O 0.846 -0.020 -0.483", "Ti 1.305 0.154 1.232", "O 1.977 1.783 1.598", "O -0.243 -0.149 2.154", "F 2.538 -1.098 1.671", "H -1.635 -0.459 0.803", "H -1.525 1.748 -2.380", "H -0.603 -2.835 -2.029", "H 1.986 2.567 1.023", "H -0.491 0.308 2.975"], "the reactants' complex": ["O 0.952 0.199 -3.342", "Ti 0.866 0.036 -1.499", "O 1.632 -1.572 -1.235", "O 2.044 1.031 -0.428", "O -0.768 -0.318 -0.717", "Ti -1.749 0.121 0.728", "O -1.437 -2.028 1.217", "O -0.792 0.569 2.188", "F -3.509 -0.325 1.057", "F 1.021 -2.612 1.014", "O -2.131 1.843 0.029", "O 1.744 -0.277 2.050", "O -0.109 2.172 -1.729", "H 1.295 -0.545 -3.863", "H 1.420 -2.060 -0.375", "H 1.971 0.229 1.237", "H -1.740 -2.299 2.097", "H 0.172 0.287 2.230", "H -0.461 -2.299 1.153", "H -2.479 2.538 0.609", "H 1.884 1.987 -0.403", "H 1.534 -1.186 1.712", "H -0.891 2.194 -1.114", "H -0.469 2.317 -2.617"], "saddle 1": ["O 2.595 1.921 0.989", "Ti 0.785 1.512 1.103", "O 0.131 3.171 0.548", "O 1.454 -0.567 1.226", "O -0.907 0.621 0.864", "Ti -2.000 -0.242 -0.212", "O -1.196 -0.345 -1.865", "O -2.700 -1.783 0.497", "F -3.452 0.833 -0.437", "F -0.154 -2.236 0.281", "O 0.057 -2.731 -2.237", "O 0.657 1.678 2.946", "O 1.083 1.007 -1.129", "H 3.236 1.541 0.371", "H 2.337 -0.749 0.874", "H -0.823 3.250 0.393", "H -0.816 -1.205 -2.184", "H -0.511 -3.482 -2.464", "H 0.024 -2.664 -1.241", "H -1.916 -2.354 0.664", "H -0.220 1.723 3.356", "H 0.825 -1.265 0.837", "H 0.292 0.560 -1.523", "H 1.220 1.808 -1.657"], "intermediate 1": ["O 2.795 -0.118 1.600", "Ti 1.676 -0.369 0.173", "O 2.418 0.058 -1.492", "O 1.135 -2.122 0.156", "O 0.294 0.695 0.349", "Ti -1.559 1.021 0.663", "O -2.399 -0.413 0.474", "O -1.446 1.637 -1.403", "F -1.235 1.151 2.533", "F -2.761 2.459 0.735", "O 1.326 1.249 3.503", "O -0.109 -0.145 -2.857", "O -1.231 -2.137 -1.254", "H 2.377 0.371 2.355", "H 3.161 -0.455 -1.848", "H 0.299 -2.304 -0.337", "H -1.749 -1.564 -0.627", "H -0.946 1.002 -2.001", "H 1.304 0.853 4.388", "H -2.287 1.839 -1.843", "H 0.400 1.194 3.177", "H -0.471 -0.942 -2.406", "H 0.818 -0.081 -2.543", "H -1.810 -2.875 -1.495"], "saddle 2": ["O -2.683 0.327 2.081", "Ti -1.934 -0.402 0.533", "O -1.496 -2.214 0.853", "O -2.967 -0.250 -0.795", "O -0.366 0.532 0.066", "Ti 0.124 1.959 -1.176", "O 1.531 1.475 -1.939", "O -1.362 1.016 -2.436", "F 0.718 3.020 0.245", "F -0.547 3.473 -2.071", "O 0.920 -2.598 1.973", "O 1.556 -0.109 1.406", "O 3.415 0.287 -0.422", "H -3.543 0.773 2.080", "H -1.787 -2.915 0.252", "H 3.725 -0.517 -0.866", "H 0.626 0.206 0.778", "H -2.065 0.516 -1.913", "H 1.412 -3.261 1.465", "H -1.827 1.646 -3.008", "H 0.019 -2.556 1.551", "H 1.419 -1.081 1.632", "H 2.334 -0.042 0.770", "H 2.779 0.713 -1.059"], "intermediate 2": ["O -1.668 -0.014 2.282", "Ti -0.793 -1.379 0.854", "O -1.527 -2.768 1.888", "O -1.774 -1.111 -0.482", "O 0.504 0.215 0.848", "Ti 0.185 2.152 0.258", "O 1.922 1.457 -1.364", "O -0.977 1.267 -1.373", "F 1.628 2.742 1.279", "F 0.163 3.689 -0.817", "O 0.760 -2.359 0.234", "O 1.798 -1.191 -1.949", "O -1.148 2.349 1.256", "H -1.568 0.940 1.981", "H -2.411 -3.108 1.684", "H 1.911 0.487 -1.579", "H 1.391 -0.095 0.613", "H -0.482 1.164 -2.200", "H 0.645 -3.314 0.122", "H -1.324 0.356 -1.138", "H 1.402 -1.662 -1.162", "H -2.607 -0.156 2.479", "H 1.152 -1.307 -2.662", "H 2.819 1.643 -1.050"], "saddle 3": ["O 2.002 0.836 -1.275", "Ti 1.273 1.539 0.249", "O 1.618 0.503 1.691", "O 1.986 3.215 0.493", "O -0.528 1.555 0.041", "Ti -1.515 -0.561 -1.675", "O -0.594 -1.543 -0.656", "O -0.447 0.484 -2.755", "F -2.991 0.167 -0.799", "F -2.340 -1.685 -2.875", "O -2.314 0.655 1.890", "O -0.357 -1.332 1.985", "O 2.021 -1.875 -1.298", "H 2.142 -0.150 -1.313", "H 0.984 -0.234 1.900", "H 1.537 3.928 0.974", "H -1.151 1.368 0.792", "H 0.455 0.687 -2.429", "H -2.829 0.377 1.110", "H -1.735 -0.116 2.085", "H -0.453 -1.521 1.009", "H -0.307 -2.191 2.429", "H 2.480 -2.256 -0.534", "H 1.063 -1.849 -1.038"], "the products' complex": ["O 0.574 -1.620 -1.302", "Ti -0.074 0.109 -2.499", "O 0.334 -1.067 -3.892", "O -0.844 1.378 -3.614", "O 1.285 1.076 -1.812", "Ti 0.812 0.393 2.010", "O -1.164 0.728 1.138", "O 0.582 -1.385 1.256", "F 0.236 1.874 3.049", "F 2.144 -0.075 3.250", "O 1.709 1.094 0.772", "O -1.572 -0.104 -1.356", "O -0.692 -0.685 3.738", "H 1.456 -1.943 -1.538", "H 0.354 -0.707 -4.792", "H 1.470 1.087 -0.819", "H 0.566 -1.535 -0.285", "H -0.059 -1.968 1.689", "H -1.309 0.408 0.200", "H -0.883 2.310 -3.346", "H -1.445 1.656 1.159", "H -2.376 0.361 -1.636", "H -0.237 -1.385 4.230", "H -0.869 0.002 4.401"], "saddle 4": ["O -2.273 1.976 0.207", "Ti -1.166 0.524 0.744", "O -1.509 0.450 2.607", "O -0.439 -1.533 0.799", "O 0.364 1.186 0.594", "Ti 2.457 0.078 -0.961", "O 2.094 -1.293 0.363", "O 1.852 1.723 -1.576", "F 1.126 -0.869 -1.970", "F 3.613 0.820 0.303", "O -3.275 -0.810 0.727", "O -1.330 -0.186 -1.367", "O 3.789 -0.439 -2.110", "H -3.228 1.823 0.261", "H -0.789 0.677 3.212", "H -0.602 -1.980 1.643", "H -3.963 -0.418 1.288", "H 1.135 2.010 -0.974", "H -3.672 -0.855 -0.157", "H 0.569 -1.511 0.667", "H 2.558 -1.141 1.200", "H -1.590 0.544 -1.952", "H 4.717 -0.294 -1.862", "H -0.439 -0.482 -1.686"]}, "run_times": ["search by a learned potential (OrbMol-v2) plus a model of solvation (24 atoms): 511 s on 32 vCPUs (Intel Xeon).", "convergence of saddles, with the descents to their ends, by B3LYP-D4 in C-PCM water, in PySCF, 8 runs (24 atoms): 546 to 1,453 s each on 8 vCPUs (AMD EPYC, Intel Xeon).", "relaxation of the lowest candidates by B3LYP-D4 in C-PCM water, in PySCF, 10 runs (14 to 24 atoms): 86 to 721 s each on 8 vCPUs (AMD EPYC).", "search by a learned potential (OrbMol-v2) plus a model of solvation, 5 runs (10 to 24 atoms): 97 to 1,794 s each on 16 vCPUs (AMD EPYC, Intel Xeon).", "vibrations by B3LYP-D4 in C-PCM water, in PySCF, 10 runs (14 to 24 atoms): 234 to 1,495 s each on 16 vCPUs (AMD EPYC, Intel Xeon).", "def2-TZVPD single points in PySCF, in four functionals in SMD water, and in ωB97M-V also in C-PCM and a vacuum, 15 runs (24 atoms): 767 to 1,135 s each on 8 vCPUs (AMD EPYC, Intel Xeon).", "relaxation of the lowest candidates by B3LYP-D4 in C-PCM water, in PySCF, 4 runs (2 to 10 atoms): 12 to 244 s each on 4 vCPUs (AMD EPYC, Intel Xeon).", "vibrations by B3LYP-D4 in C-PCM water, in PySCF, 4 runs (2 to 10 atoms): 7 to 149 s each on 4 vCPUs (AMD EPYC, Intel Xeon).", "search by a learned potential (OrbMol-v2) plus a model of solvation, 3 runs (2 to 9 atoms): 11 to 205 s each on 4 vCPUs (AMD EPYC, Intel Xeon).", "def2-TZVPD single points in PySCF, in four functionals in SMD water, and in ωB97M-V also in C-PCM and a vacuum, 5 runs (2 to 14 atoms): 11 to 505 s each on 4 vCPUs (AMD EPYC, Intel Xeon)."]}